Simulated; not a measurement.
{"formula": "C28H22N2O18Sm2", "space_group": "P-1", "property": "point defect", "of": {"defect": "S on O's site", "site": ["O", "2i", 0.4284, 0.6546, 0.7011]}, "method": {"name": "r²SCAN+rVV10 supercell at one k-point, searched from several starting structures in PBEsol, corrected for its size, and set against HSE06's band edges", "program": "VASP 6.6.1, with our DFT code for the band edges and the permittivity, and pydefect 0.10.1 for the correction"}, "notes": ["An electron that might trap itself beside it wasn't sought. Only the nearest neighbours are listed, so longer bonds may be left out.", "The remaining notes are on the crystal's structure and ground state.", "Sm is calculated as trivalent, with its 4f electrons held in the core, so their moment and levels are left out. Its PAW file is pslibrary's, regenerated with an added f projector that was set by agreement with VASP.", "Sm's empty 4f level may really lie below the conduction band, and narrow the gap.", "The gap in r²SCAN+rVV10 is usually too narrow, unless a real 4f level lies inside it."], "caution": "Some of these results are doubtful; see the notes after them.", "values": {"stable_charges": null, "transition_levels": null, "formation_energy_with_fermi_level_at_valence_band_top_eV": null, "formation_energy_with_fermi_level_in_mid_gap_eV": null}, "structure": {"cell": {"a": 7.218, "b": 8.42, "c": 11.875, "alpha": 74.45, "beta": 87.19, "gamma": 85.75}, "sites": [["N", "2i", 0.0102, 0.2074, 0.0659], ["H", "2i", 0.0885, 0.1143, 0.5622], ["H", "2i", 0.062, 0.1008, 0.3551], ["H", "2i", 0.1059, 0.3753, 0.8492], ["H", "2i", 0.0941, 0.305, 0.5313], ["H", "2i", 0.1387, 0.7251, 0.7969], ["H", "2i", 0.1827, 0.1319, 0.9399], ["H", "2i", 0.2072, 0.1582, 0.7176], ["H", "2i", 0.3635, 0.7515, 0.9133], ["H", "2i", 0.3937, 0.9537, 0.0837], ["H", "2i", 0.4152, 0.1343, 0.7429], ["H", "2i", 0.4283, 0.385, 0.9261], ["Sm", "2i", 0.3007, 0.6888, 0.496], ["C", "2i", 0.0217, 0.8007, 0.8186], ["C", "2i", 0.0424, 0.6273, 0.1324], ["C", "2i", 0.073, 0.4833, 0.3416], ["C", "2i", 0.0903, 0.1015, 0.2648], ["C", "2i", 0.1145, 0.7014, 0.0218], ["C", "2i", 0.1618, 0.1215, 0.0326], ["C", "2i", 0.1603, 0.5584, 0.2243], ["C", "2i", 0.2401, 0.9983, 0.235], ["C", "2i", 0.2774, 0.0229, 0.1128], ["C", "2i", 0.3058, 0.6946, -0.0004], ["C", "2i", 0.3535, 0.5572, 0.2048], ["C", "2i", 0.4066, 0.0429, 0.5148], ["C", "2i", 0.4228, 0.62, 0.0911], ["C", "2i", 0.4885, 0.4799, 0.3], ["O", "2i", 0.0178, 0.2132, 0.5733], ["O", "2i", 0.0844, 0.5714, 0.655], ["O", "2i", 0.164, 0.478, 0.4311], ["O", "2i", 0.2652, 0.9584, 0.5345], ["O", "2i", 0.2924, 0.1203, 0.7811], ["O", "2i", 0.335, 0.89, 0.3094], ["O", "2i", 0.4071, 0.1898, 0.517], ["O", "2i", 0.4284, 0.6546, 0.7011], ["O", "2i", 0.4819, 0.4464, 0.6218]], "relaxed_in": "r²SCAN+rVV10", "starting_structure": "a measured one from the Crystallography Open Database"}, "ground_state": {"method": "r²SCAN+rVV10", "program": "our DFT code", "energy_above_hull_meV_per_atom": 171, "magnetic_order_without_4f_moments": "none"}, "notes_on_the_results": {"notes": ["Charges from +2 to −2 were calculated, in a supercell of 144 atoms whose images lie 10.7 Å apart. There, at one mean-value k-point, away from Γ, VASP relaxed 18 defect structures with PBEsol, and then, with r²SCAN+rVV10, the best at each charge that the defect held. A relaxation stops, often at its first step in the second functional, once it is predicted to gain under 4 meV more in the first or 8 meV in the second, and that gain is counted. One that runs out of steps may have up to 50 meV left. The size correction (after Kumagai and Oba) uses a static permittivity of 4.2 to 5.8 by axis. Of three sites it is on the one that is lowest at a charge of 0, by 0.56 and 0.93 eV in PBEsol. Its other charges were started only there, and on another site its levels may differ. Of the nine sites that O has, only three were calculated.", "The band edges are HSE06's, by our DFT code, 4.1 eV apart. Aligned by the mean electrostatic potential, HSE06's valence-band top lies 0.39 eV below r²SCAN+rVV10's, and its conduction-band bottom 0.37 eV above r²SCAN+rVV10's, whose gap is 3.30 eV with the supercell's settings. The 4f electrons of Sm are held in the core, so any band edge, level or trapping that they would bring is left out. Unless it is said below, a deep level stays put while those edges move, so its depth changes by that edge's shift.", "The defect's levels aren't settled, since at a charge of +1 a run didn't finish or didn't settle.", "The study goes on without counting those runs of the defect, so none of the numbers below is settled. As the Fermi level rises through the gap, the defect's charge goes from +1 to 0. (+1/0) lies 1.00 eV above the valence-band top and 3.06 eV below the conduction-band bottom: its hole traps itself on a single S (one with 1 C and 1 Sm neighbours). That comes from the closed shell's own orbital, counted from the band edge, which avoids the self-interaction that spreads such a carrier. This level moves with that edge, so HSE06's shift is no part of its depth.", "At a charge of 0, it has 1 C at 1.67 Å, where O had 1 C at 1.25 Å, and lies 0.5 Å off the site. At a charge of +1 the defect has the trapped hole. 68% of its orbital is on one S. The S's bond to C, of 1.67 Å, lengthens by 0.02 Å, and its bond to Sm, of 2.99 Å, lengthens by 0.51 Å. The angle between those two bonds closes from 76° to 68°.", "Formation energy, not settled: 0.59 eV with the Fermi level in mid-gap (−0.41 eV at the valence-band top and 0.59 eV at the conduction-band bottom), with chemical potentials, counted from the elements at 0 K, of −0.07 eV for S and −2.36 eV for O, in equilibrium with elemental C, solid H₂O from the Materials Project, solid (NH₄)₄(CO₃)(HCO₃)₂·H₂O from the Materials Project, solid NH₄HCO₃ from the Materials Project and solid (NH₄)₂SO₄ from the Materials Project. By these energies the crystal can't form from H₂, N₂ and O₂ at 1000 K and 1 bar (−0.71 eV for H, −1.03 eV for N and −1.10 eV for O), so, of the growths that its competing phases allow, the one that needs the least of those gases is taken, whether or not it is the best. Where the energy is below zero, the defect would form until it had moved the Fermi level. The competing phases have Sm only as trivalent, so a real phase with another valence could raise the defect's least cost. These energies put the crystal 171 meV per atom above its competing phases of other formulas, so it is taken as level with them, which narrows the chemical potentials' range or fixes them.", "At a charge of +1 the defect can capture an electron from the conduction-band bottom, which frees 3.06 eV. Its luminescence isn't settled, since its levels aren't, so these numbers are only for information. The atoms then move, by 4.6 amu^½ Å in mass-weighted distance, and give 0.70 eV to phonons, so the emission peaks at 2.36 eV. Of that relaxation, 0.21 eV is the correction for the cell's size, mostly for the ions' polarisation beyond it. The motion and its forces are only those within the cell. By the forces that set off that motion, the phonons' mean energy is 68 meV, and so the Huang–Rhys factor is 10. That makes the band 0.52 eV wide at half its height in the cold, and 0.55 eV at 300 K. The two states' parabolas cross 2.0 eV up, which is the classical barrier to capture without light. Any error in HSE06's gap passes into these energies.", "At a charge of +1 at least one starting structure didn't settle, or rearranged the whole cell, and is left out."], "on_the_method": {"known_error": "This sort of defect wasn't checked systematically, but donors' levels deeper than 0.1 eV were 0.4 eV from measured ones on average, and anion vacancies' 0.6 eV; formation energies were 0.5 eV off for Schottky and Frenkel pairs, nearly all in halides, and a like calculation of neutral oxygen vacancies was 0.8 eV off."}}, "run_times": {"this_property": ["Our DFT code, r²SCAN single point, 2 runs (72 atoms): 28 s (18 k-points) and 67 s (72 k-points) on 16 vCPUs (Intel Xeon).", "Our DFT code, r²SCAN single point with band energies, 4 runs (72 atoms): from 26 s (18 k-points, bands at 15 k-points) to 76 s (18 k-points, bands at 96 k-points) on 16 vCPUs (Intel Xeon), summing to 3.5 min.", "Our DFT code, HSE06 single point with band energies (72 atoms, 12 k-points, bands at 4 k-points): 6.2 min on 32 vCPUs (Intel Xeon).", "Our DFT code, r²SCAN DFPT Γ-point phonons, permittivity and Born charges with their ground state (72 atoms, 18 k-points, 144-point k-mesh for the field's response in a reduced basis): 4.4 h on 16 vCPUs (Intel Xeon).", "pydefect, finite-size charge corrections, 35 runs: 2 to 17 s each on 4 vCPUs, summing to 5.0 min.", "Its runs, timed or not, include those on the perfect crystal, and any on an element, but not those behind its hull of competing phases."]}}